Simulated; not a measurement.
{"property": "capture of carriers at a defect's level", "host": "4H-SiC", "formula": "SiC", "space_group": "P6_3mc", "defect": "Ti on a site of Si next to an interstitial H", "symbol": "Ti_Si–H_i", "level": "(+1/0)", "lies_on": "the quasi-cubic site of Si", "series": ["Capture at the levels of Ti_Si–H_i in 4H-SiC", "Capture at the (+1/0) level of Ti_Si in 4H-SiC, alone and with a neighbouring defect", "Capture at the (+1/0) level of H_i in 4H-SiC, alone and with a neighbouring defect"], "method": "Every value is calculated by DFT, and not measured, in our plane-wave PAW DFT code. Each is under its method's name: the screened hybrid HSE06; DD-r²SCAN, which is r²SCAN with a share of 1/ε∞ = 0.151 of unscreened exact exchange; the middle-range hybrid HISS; or plain r²SCAN, whose gap is too narrow. The cell has 160 sites, on r²SCAN's lattice, with a shifted 2×2×2 k-mesh and smooth cutoffs centred on 480 eV (HSE06 and HISS) and 510 eV (DD-r²SCAN and r²SCAN). Each charge's start came from a search of many sites, shapes and spins in r²SCAN and HSE06, on an earlier build. HSE06 relaxed those starts. To find two states that a downhill path joins, one charge's structure is then given the other charge and relaxed. Each method relaxed both states at those spins, and followed each along the line through the minima, with closed shells kept unpolarised. Lower electronic states were searched for at both minima's structures, and not at the other points. The points take a looser SCF tolerance than the default, which moved a test's energy by under 0.2 meV. Where the carrier leaves its orbital on the defect, the difference of the two curves is extended as a straight line. Levels have Kumagai and Oba's correction (Phys. Rev. B 89, 195205), and count from that method's own band edges. The ions beyond the cell are added, as a second vibration that a point charge displaces, to the relaxation energies, Huang–Rhys factors, light, barriers and cross-sections. Cross-sections follow Alkauskas, Yan and Van de Walle (Phys. Rev. B 90, 075202), on each method's anharmonic curves. All take HSE06's electron–phonon coupling with the bands within 26 meV of the edge, uncorrected for the cell's charge, and a point charge's Sommerfeld factor at HSE06's harmonic mean mass. That analysis is by our own code. There is no spin–orbit coupling, dispersion term, vibrational entropy or narrowing of the gap by vibrations.", "lab_check": {"result": "This kind missed most of the marks that were set before it was compared with measurements. Only its levels passed. The figures are HSE06's, mostly for Si, Ge and GaN, and no gate oxide or silicon nitride was checked.", "levels": "Passed in HSE06 and DD-r²SCAN, and missed in the other two. 55 of 57 were found, and missed by 0.13 eV on average (10% of the gap), and by up to 0.67. DD-r²SCAN's missed by 0.13, HISS's by 0.18 and r²SCAN's by 0.28. Differences within a host missed by 0.14 eV, which is 90% of their mean size, though those over 0.2 eV had the right sign in 93% of pairs. The only three in oxides (Ga₂O₃ and ZnO) were all about 0.4 eV too shallow (34 to 71% of their depth). HSE06's gaps of GaN and AlN are 8% too narrow, and the other hybrids' 5 to 16% too wide. Oxides' gaps may be further off.", "relaxation_energies": "Missed. 20 were too large by 0.17 eV on average (53% of the measured mean), as an offset and not a factor, and the other hybrids' were larger still. In GaN about 0.07 eV of that comes from how the measured ones are defined. Changes within a host were good to 28%, and those over 0.1 eV had the right sign in 96% of pairs. Ten phonon energies were 37% too low, largely as they leave out the ions beyond the cell.", "light": "Missed. All 16 energies were too low, by 0.45 eV on average (17%; DD-r²SCAN's missed by 12% and HISS's by 11%) and by up to 1.3 in ZnO, though changes over 0.2 eV within a host all had the right sign. Ten widths in GaN were within 11% on average, but their order was unreliable.", "cross_sections": "Missed badly. 30 of 44 got a value. The 16 that release under three times their relaxation energy were off by a median factor of 10, and by up to 10⁵. The other 14 were off by a median factor of about 6,000, and by up to 10¹⁰ or more, nearly all too low, as were all 7 at attractive centres.", "barriers": "Missed. The cross-sections' own had a value for only 11, which missed by 0.02 eV on average, or as much as their size. Of the 16 classical barriers on the curves, 8 were under 0.1 eV, and the rest were 0.12 to 2.3 eV. So a high barrier or a small cross-section here doesn't show that the real capture is slow."}, "known_error": "A random sample, of 69 levels of 25 defects, was repeated in HSE06 in a cell about twice as large, at one k-point. In gaps over 2 eV the levels moved by 0.3% of the gap on average, the relaxation energies by 1.5% of their mean and the barriers by 5% of theirs. In narrower gaps those were 1.3%, 7% and 27%, the last mostly in a few cases. Cross-sections typically moved under twofold, but at worst by over 10⁵ (in Ge). By the later, fuller set of those repeats, about one in nine distances between the minima, and one in seven Huang–Rhys factors, moved by 10% or more. Searching 26 crossings in all coordinates changed their barriers by about 20% of their mean, and lowered 5 by over 0.1 eV. In a small cell, VASP's HSE06 repeated 172 sums of the two relaxation energies to 0.3% of their mean in the wider gaps, and to 0.5% in the narrower. In one more it ended in another electronic state, and was 55% higher. A barrier that rests on an extended curve is rough. Searching 61 defects again, with three times the random moves, found a lower state at 7 of their 183 stable charges (4%).", "definitions": "Q is the mass-weighted distance along the straight line from the higher charge's minimum (x = 0) to the lower's (x = 1). A charge's relaxation energy is its energy at the other's structure above its own minimum. Its phonon energy is from the cell's curvature along Q about that minimum, and its Huang–Rhys factor counts the phonons in its relaxation. A barrier on the curves is the least classical energy at which the two states meet, with the carrier at its band's edge. Tunnelling or a crossing off the line can make a real activation energy far lower, and a repulsive centre's field adds to it. Marcus's is (released − λ)²/4λ, for the mean relaxation energy λ, where the two are within twofold. A capture is inverted if it releases more than the final charge's relaxation energy. Light's energies are vertical ones, between the level and that band's edge. They're given where they lie in the gap and both charges keep the carrier on the defect, and don't show that it glows. A width is at half height, for a Gaussian. It takes one vibration along the line for all those in the cell, and so is narrower than they would give wherever soft and stiff ones both take part. A cross-section is for direct capture by many phonons alone, into one final structure, and is the coefficient over √(3kT/m), with the density-of-states mass. It leaves out capture through excited or hydrogen-like states, other vibrations, Auger capture and light, so a real one can be far larger. The carrier is taken to be in its band, though many oxides trap holes by themselves. A host's atom between the sites, with an empty site beside it, has sometimes just swung aside by about 1 Å, with its bonds whole. A small v is a vacancy.", "notes_with_values_in_HSE06_unless_they_name_another_method": ["Some of these results are doubtful; see the notes after them."], "band_gap_eV": {"HSE06": 3.14, "DD-r²SCAN": 3.5, "HISS": 3.68, "r²SCAN": 2.61}, "level_above_valence_band_eV": {"HSE06": 2.1, "DD-r²SCAN": 2.24, "HISS": 2.2, "r²SCAN": 1.84}, "distance_between_the_minima_u½Å": {"HSE06": 3.01, "DD-r²SCAN": 2.99, "HISS": 2.79, "r²SCAN": 3.04}, "longest_move_of_an_atom_Å": {"HSE06": 0.56, "DD-r²SCAN": 0.68, "HISS": 0.63, "r²SCAN": 0.76}, "part_of_each_relaxation_energy_from_ions_beyond_the_cell_eV": 0.09, "states": [{"charge": 1, "net_spin_μB": 0, "structure_in_HSE06": "One Ti lies 0.89 Å from a 4-fold site of Si, with 1 H at 1.89 Å, 4 C at 1.95 to 2.13 Å and 3 Si at 2.56 Å. One H lies between the sites, with 1 C at 1.08 Å. Those two atoms are 1.89 Å apart.", "relaxation_energy_eV": {"HSE06": 0.68, "DD-r²SCAN": 0.68, "HISS": 0.73, "r²SCAN": 0.62}, "phonon_energy_meV": {"HSE06": 36, "DD-r²SCAN": 40, "HISS": 41, "r²SCAN": 42}, "Huang_Rhys_factor": {"HSE06": 17.0, "DD-r²SCAN": 15.0, "HISS": 16.0, "r²SCAN": 13.0}}, {"charge": 0, "net_spin_μB": 1, "structure_in_HSE06": "One Ti lies 0.52 Å from a 4-fold site of Si, with 1 H at 1.78 Å and 5 C at 1.98 to 2.54 Å. One H lies between the sites, with 1 C at 1.11 Å. Those two atoms are 1.78 Å apart.", "relaxation_energy_eV": {"HSE06": 0.62, "DD-r²SCAN": 0.62, "HISS": 0.69, "r²SCAN": 0.52}, "phonon_energy_meV": {"HSE06": 29, "DD-r²SCAN": 34, "HISS": 34, "r²SCAN": 36}, "Huang_Rhys_factor": {"HSE06": 19.0, "DD-r²SCAN": 16.0, "HISS": 18.0, "r²SCAN": 13.0}}], "electron_capture": {"reaction": "Ti_Si–H_i(+1) + e⁻ → Ti_Si–H_i(0)", "centre": "attractive", "energy_released_eV": {"HSE06": 1.04, "DD-r²SCAN": 1.27, "HISS": 1.48, "r²SCAN": 0.76}, "barrier_rests_on_an_extended_curve_in": "HSE06, DD-r²SCAN, HISS and r²SCAN", "barrier_on_the_curves_eV": {"r²SCAN": 0.08}, "Marcus's_barrier_eV": {"HSE06": 0.06, "DD-r²SCAN": 0.15, "HISS": 0.21, "r²SCAN": 0.02}, "emitted_light_eV": {"HSE06": 0.41, "DD-r²SCAN": 0.64, "HISS": 0.79, "r²SCAN": 0.25}, "its_width_at_0_K_eV": {"HSE06": 0.32, "DD-r²SCAN": 0.31, "HISS": 0.34}, "absorbed_light_that_frees_the_carrier_eV": {"HSE06": 1.71, "DD-r²SCAN": 1.95, "HISS": 2.21, "r²SCAN": 1.39}, "doubts_on_the_cross_section": "An attractive centre often captures much faster through its hydrogen-like states.", "direct_multiphonon_cross_section_at_300_K_cm²": {"HSE06": 7.8e-15, "DD-r²SCAN": 2.3e-16, "HISS": 4.4e-17, "r²SCAN": 3.8e-14}, "its_range_among_the_hybrids_in_decades": 2.2, "in_HSE06": {"coupling_eV_per_u½Å": 0.029, "coupling_taken_at": "Ti_Si–H_i(0)", "Sommerfeld_factor_at_300_K": 9.5, "coefficient_at_300_K_cm³_per_s": 1.5e-07, "cross_section_cm²": {"150 K": 1.2e-14, "450 K": 7e-15}, "its_activation_energy_near_300_K_eV": -0.01}}, "hole_capture": {"reaction": "Ti_Si–H_i(0) + h⁺ → Ti_Si–H_i(+1)", "centre": "neutral", "energy_released_eV": {"HSE06": 2.1, "DD-r²SCAN": 2.24, "HISS": 2.2, "r²SCAN": 1.84}, "barrier_on_the_curves_eV": {"HSE06": "not found, as the level stops moving", "DD-r²SCAN": "not found, as the level stops moving", "HISS": "not found, as the level stops moving", "r²SCAN": "over 2.5"}, "Marcus's_barrier_eV": {"HSE06": 0.82, "DD-r²SCAN": 0.97, "HISS": 0.78, "r²SCAN": 0.71}, "emitted_light_eV": {"HSE06": 1.43, "DD-r²SCAN": 1.56, "HISS": 1.47, "r²SCAN": 1.22}, "its_width_at_0_K_eV": {"HSE06": 0.3, "DD-r²SCAN": 0.3, "HISS": 0.32, "r²SCAN": 0.28}, "absorbed_light_that_frees_the_carrier_eV": {"HSE06": 2.73, "DD-r²SCAN": 2.86, "HISS": 2.89, "r²SCAN": 2.36}, "direct_multiphonon_cross_section_at_300_K_cm²": {"r²SCAN": 5.9e-24}, "in_HSE06": {"coupling_eV_per_u½Å": 0.025, "coupling_taken_at": "Ti_Si–H_i(0)", "Sommerfeld_factor_at_300_K": 1.0}}, "agreement_between_methods": {"the_level_lies": {"in the gap's upper half": "HSE06, DD-r²SCAN, HISS and r²SCAN"}, "the_electron's_capture_is": {"inverted": "HSE06, DD-r²SCAN, HISS and r²SCAN"}, "the_hole's_capture_is": {"inverted": "HSE06, DD-r²SCAN, HISS and r²SCAN"}, "range_of_λ_among_the_hybrids_as_percent_of_its_mean": 9}, "atoms_in_HSE06": {"orbital_that_takes_the_carrier": "By Löwdin's projections at x = 0.4 and one k-point, which can make like atoms differ, it has 72% on Ti1 (mostly d), and 2% on the half of the atoms that is furthest from the defect.", "bonds_and_near_distances_that_change_most_Å_from_+1_to_0": ["C1–Ti1 2.957 → 2.510", "C5–Ti1 2.132 → 2.535", "Si5–Ti1 2.563 → 2.822", "Si3–Ti1 2.557 → 2.729", "Si4–Ti1 2.558 → 2.728", "C4–Ti1 1.958 → 2.075"], "columns": "atom | place at x = 0, in Å from the defect's middle | move to x = 1, in Å | moments at x = 0 and 1, in μB | Bader charges likewise", "nearest_atoms": ["H1 | 0.06 -0.04 0.94 | 0.49 -0.27 0.07 | 0.00 0.02 | -0.15 -0.04", "Ti1 | -0.06 0.04 -0.94 | -0.11 0.06 0.38 | 0.00 0.73 | 1.79 1.67", "C1 | -0.04 0.03 2.01 | 0.04 -0.02 -0.08 | 0.00 0.02 | -2.04 -2.18", "C2 | -0.05 1.98 -0.74 | 0.01 0.09 -0.03 | 0.00 0.01 | -2.58 -2.71", "C3 | -1.74 -0.94 -0.74 | -0.07 -0.05 -0.03 | 0.00 0.01 | -2.58 -2.71", "C4 | 1.63 -0.93 -0.74 | 0.00 0.00 0.00 | 0.00 0.03 | -2.57 -2.71", "C5 | -0.05 0.04 -3.08 | -0.01 0.00 -0.03 | 0.00 0.01 | -2.68 -2.81", "Si1 | -0.05 -1.78 2.51 | 0.00 -0.01 0.01 | 0.00 0.00 | 2.87 2.86", "Si2 | 1.52 0.94 2.50 | 0.01 0.01 0.01 | 0.00 0.00 | 2.87 2.86", "Si3 | -0.05 1.96 -2.63 | 0.00 -0.05 0.02 | 0.00 0.01 | 2.82 2.85", "Si4 | -1.72 -0.93 -2.63 | 0.05 0.02 0.02 | 0.00 0.01 | 2.82 2.85", "Si5 | 1.62 -0.93 -2.62 | -0.07 0.04 0.05 | 0.00 0.02 | 2.82 2.86"]}, "curves_in_HSE06": {"columns": "x | Q in u½Å | the cell's energy in eV above its own minimum, of Ti_Si–H_i(+1) | of Ti_Si–H_i(0). Brackets mark a point that the curve leaves out, as one charge's electrons are changing their state there or before it, and a dash one that wasn't obtained.", "points": ["-0.99 | -3.00 | 2.631 | –", "-0.77 | -2.33 | 1.432 | –", "-0.55 | -1.66 | 0.632 | –", "-0.37 | -1.10 | 0.248 | (1.080)", "0.00 | 0.00 | 0.000 | 0.533", "0.20 | 0.60 | 0.046 | 0.348", "0.40 | 1.21 | 0.153 | 0.214", "0.60 | 1.81 | 0.285 | 0.108", "0.80 | 2.41 | 0.429 | 0.032", "1.00 | 3.01 | 0.587 | 0.000", "1.44 | 4.34 | 1.080 | 0.232", "1.68 | 5.07 | 1.515 | 0.630", "1.97 | 5.95 | 2.250 | 1.417", "2.27 | 6.84 | (3.283) | 2.607"]}, "host_crystal": {"primitive_cell_Å": ["3.0779 0.0000 0.0000", "-1.5390 2.6655 0.0000", "0.0000 0.0000 10.0772"], "supercell_matrix": [[0, 4, 0], [2, -1, -1], [-5, -2, 0]], "nearest_image_Å": 12.3, "means_over_directions_in_r²SCAN": {"optical_permittivity": 6.64, "static_permittivity": 10.0, "mean_longitudinal_optical_phonon_meV": 121}, "masses_of_one_band_and_valley_in_HSE06": {"electron": {"density_of_states": 0.35, "harmonic_mean": 0.34}, "hole": {"density_of_states": 1.6, "harmonic_mean": 0.68}}}, "notes_on_the_results": {"notes_with_values_in_HSE06_unless_they_name_another_method": ["Ti_Si–H_i(0) is never the lowest charge (a negative U), by at least 0.26 eV: +1 and -1 are equal at 1.84 eV from the valence band's edge.", "In HSE06, DD-r²SCAN and HISS the level stops moving along the line before it reaches the valence band. An excited state, which an extended curve may follow, or other motions could still take it there, so this doesn't show that holes are captured slowly.", "In DD-r²SCAN, HISS and r²SCAN an atom moves by over 0.6 Å, so one straight vibration describes the change only roughly.", "In r²SCAN the bound on the hole's barrier holds only on this straight line. Two parabolas with the mean relaxation energy would cross at under half that height, so a bent path may be far lower.", "In r²SCAN the carrier changes its orbital on the defect between the minima. The curves keep to one orbital, so barriers beyond that change are less sure."]}, "run_times": ["HSE06 relaxation and search for lower electronic states in our DFT code, 3 runs (161 atoms): 31 to 43 s each on one H100.", "HSE06 in our DFT code: both charges' relaxations, the points of both curves, and the searches for lower electronic states (161 atoms): 272 s on one H100.", "HSE06 relaxation of the perfect supercell, and band edges in the primitive cell, in our DFT code (160 atoms): 14 s on one H200.", "HSE06 electron–phonon couplings with the band edges in our DFT code (161 atoms): 105 s on one H100.", "DD-r²SCAN in our DFT code: both charges' relaxations, the points of both curves, and the searches for lower electronic states (161 atoms): 324 s on one H100.", "DD-r²SCAN relaxation of the perfect supercell, and band edges in the primitive cell, in our DFT code (160 atoms): 15 s on one H200.", "HISS in our DFT code: both charges' relaxations, the points of both curves, and the searches for lower electronic states (161 atoms): 388 s on one H100.", "HISS relaxation of the perfect supercell, and band edges in the primitive cell, in our DFT code (160 atoms): 38 s on one H200.", "r²SCAN in our DFT code: both charges' relaxations, the points of both curves, and the searches for lower electronic states (161 atoms): 1,571 s on 32 vCPUs (AMD EPYC 9755).", "r²SCAN relaxation of the perfect supercell, and band edges in the primitive cell, in our DFT code (160 atoms): 17 s on 32 vCPUs (AMD EPYC)."]}